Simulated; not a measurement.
{"formula": "RuZn2Ga", "space_group": "P2_1/m", "property": "optical response and colour of a metal", "method": {"name": "r²SCAN", "program": "dft", "known_error": "In our tests on 21 metals, its reflectance near 633 nm missed the measured one by 4 percentage points in the median, but by 19 to 28 in copper, TiN and AuAl₂, and in an earlier test by 38 in VN."}, "notes": ["The spectrum is that of independent particles, without local fields or spin–orbit coupling. The free electrons' damping isn't calculated, but taken as 0.1 eV. The transitions between bands are smeared by 0.1 eV, and their lifetimes, which would smooth peaks and dips, are left out.", "A reflectance is a flat surface's at normal incidence, and the colour is that of its mirror reflection in daylight. They and ε are means over polarisations. The film is free-standing and has that mean ε, and the sunlight is AM1.5G. The sphere is far smaller than the wavelength, and a value for a range is a mean over photon energy. The dip is the lowest clear local minimum from 390 to 750 nm, and its place is only rough.", "The lowest plasmon is taken as the first energy at which ε₁ rises through zero with an ε₂ under 2, or under 5 if that zero is sharp. The strongest peak of energy loss can lie far higher. Over 8 eV ε₁ often grazes zero, so the plasmon can be many eV wide, and another zero could have counted. Its energy hasn't been tested against measurement."], "values": {"unscreened_plasma_energy_of_free_electrons_eV": 3.98, "least_unscreened_plasma_energy_over_polarisations_eV": 2.71, "polarisation_of_plasmon_and_onset": "in the direction in which the crystal conducts best", "lowest_plasmon_eV": 17.06, "interband_onset_eV": null, "reflectance_percent": {"450 nm": 43, "550 nm": 47, "633 nm": 50, "650 nm": 50}, "permittivity_at_633_nm": {"ε1": 7.0, "ε2": 20}, "dip_in_reflectance": {"wavelength_nm": 400, "reflectance_percent": 42}, "interband_ε2": {"0.5 eV": 28, "0.75 eV": 17, "1 eV": 15, "1.25 eV": 17, "1.5 eV": 19, "2 eV": 20, "3 eV": 13, "5 eV": 15}, "colour_CIELAB": {"L*": 75, "a*": 1, "b*": 4, "C*": 4}, "sunlight_absorbed_by_an_opaque_piece_percent": 51, "daylight_through_a_10_nm_film_percent": 26, "width_of_hyperbolic_range_eV": 0.0, "absorption_of_a_small_sphere_in_water_um2_per_um3": {"400 to 700 nm": 12, "700 to 1350 nm": 5.0}, "mean_interband_ε2_from_800_to_2500_nm": 18}, "structure": {"cell": {"a": 4.993, "b": 4.204, "c": 5.286, "beta": 95.07}, "sites": [["Ru", "2e", 0.1703, 0.25, 0.1865], ["Zn", "2e", 0.1155, 0.25, 0.6791], ["Zn", "2e", 0.6327, 0.25, 0.5135], ["Ga", "2e", 0.6639, 0.25, 0.0223]], "relaxed_in": "r²SCAN", "starting_structure": "a calculated one from the Alexandria database"}, "ground_state": {"method": "r²SCAN", "program": "dft", "energy_above_hull_meV_per_atom": 48, "magnetic_order": "none"}, "notes_on_the_results": {"notes": ["The free electrons' plasma energy is 3.98 eV (5.2 along b, 3.6 at 30° from c and 2.7 at 35° from a). The plasmon is given for light polarised in the direction in which the crystal conducts best. That polarisation's ε₁ first rises through zero at 0.98 eV, but with an ε₂ of 16 that is too damped to count as a plasmon. The lowest zero that is sharp, or has little loss, is the plasmon at 17.06 eV.", "Up to 8 eV, the mean ε₂ of the transitions between bands has local peaks of 28 at 0.5 eV, 20 at 1.8 eV and 16 at 3.4 eV. For light polarised in the direction in which the crystal conducts best, the ε₂ of the transitions between bands is already over 1 at 0.3 eV, the lowest energy that is looked at, so no onset is given. A clear window, in which it stays under 1 just above the plasmon, is looked for only where the plasmon lies under 5 eV.", "At 633 nm, depending on the polarisation, the reflectance runs from 44 to 53%, a contrast of 10 points by the unrounded values.", "The absorption of a small sphere of it in water has no strong, clear peak between 0.5 and 5 eV, but rises to 33 μm² per μm³ by 5 eV. The sphere's plasmon needs ε₁ near −3.5 and a small ε₂.", "From 4.16 eV to 4.71 eV, ε₁ is negative for one polarisation and positive for another, and that is the widest of several such stretches. But to count as hyperbolic it has to be larger in size than ε₂ in both, and no such range is 0.05 eV wide. Within that stretch it comes nearest at 4.40 eV, where ε is −1.7 + 13i at 21° from a and 4.3 + 13i along b."]}, "run_times": {"this_property": ["r²SCAN single point with independent-particle optics (8 atoms, 504 k-points, 252-point k-mesh for the optics, 99 bands, k·p interpolation between the k-points): 77 s on 4 vCPUs (AMD EPYC)."]}}